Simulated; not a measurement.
{"formula": "LaFePdSb2", "space_group": "P2_1/m", "property": "magnetic ground state among collinear orders", "method": {"name": "r²SCAN", "program": "dft", "known_error": "On metals of V to Ni other than oxides and halides in our tests, it told rightly whether a magnet has a net moment or is an antiferromagnet in 82 of 96, made strong magnets' net moments 14% too large on average, and gave moments to 13 of 22 that have no magnetic order. Its competing phases and elements may have used any of our builds. Put on one zero, their energies agreed within 0.13 meV per atom in nine of ten, but about one magnetic run in fifty ended in another state."}, "notes": ["The moments are spins alone, and a site's is that within a sphere whose radius is about 0.4 of its atom's shortest bond.", "A label such as Sb2 counts that element's sites, in the structure's order.", "The values with spin–orbit coupling rest on a further run, with no atom moved and the spins started along c. All the others leave it out.", "r²SCAN puts the magnetic metals Cr, Fe and Co too low in energy beside many of their compounds, so one that has been made can seem unstable, most of all where that element is among its competing phases.", "Plain r²SCAN's moments in the antiferromagnetic metals that we tested were about right where the measured ones are large, but 1 to 2 μB too high where those are about 2 μB or less. Plain r²SCAN also gives moments, small or large, to many metals that have no magnetic order."], "caution": "Some of these results are doubtful; see the notes after them.", "structure": {"cell": {"a": 4.718, "b": 4.781, "c": 9.89, "beta": 91.1}, "sites": [["La", "2e", 0.2379, 0.25, 0.2576], ["Fe", "2e", 0.1911, 0.25, 0.893], ["Pd", "2e", 0.7073, 0.25, 0.4964], ["Sb", "2e", 0.2223, 0.25, 0.6364], ["Sb", "2e", 0.7108, 0.25, 0.0074]], "relaxed_in": "r²SCAN", "starting_structure": "a calculated one from the Open Quantum Materials Database"}, "values": {"magnetic_order": "antiferromagnetic", "kind_of_order_is_decided_in_this_method": true, "net_moment_μB_per_formula_unit": 0.0, "site_moments_μB": {"Fe": [2.45, -2.45], "Sb2": [0.04, -0.04]}, "with_spin_orbit": {"sizes_of_spin_moments_μB": {"Fe": 2.46}}, "without_it_on_the_same_k_points": {"sizes_of_spin_moments_μB": {"Fe": 2.46}}, "list_of_orders_from_another_structure_or_filling": [{"order": "spins opposed in all of the Fe–Fe pairs at 4.03 Å, none at 4.70 Å and none at 8.43 Å", "energy_meV_per_magnetic_atom": -118}, {"order": "spins opposed in all of the Fe–Fe pairs at 4.03 Å, none at 4.70 Å and all at 8.43 Å", "energy_meV_per_magnetic_atom": -96}, {"order": "the ground state's order (spins opposed in half of the Fe–Fe pairs at 4.03 Å, half at 4.70 Å and half at 8.43 Å)", "energy_meV_per_magnetic_atom": -60}, {"order": "spins opposed in half of the Fe–Fe pairs at 4.03 Å, all at 4.70 Å and half at 8.43 Å", "energy_meV_per_magnetic_atom": -34}, {"order": "parallel spins", "energy_meV_per_magnetic_atom": 0}]}, "ground_state": {"method": "r²SCAN", "program": "dft", "energy_above_hull_meV_per_atom": 131}, "notes_on_the_results": {"notes": ["By their coarse meshes of k-points, the list's energies can be several meV off.", "The crystal's relaxation began in space group P4/nmm with 10 atoms in the primitive cell, and didn't keep that symmetry.", "Spins are opposed in all of the Fe–Fe pairs at 3.69 Å and in none at 4.30 Å. The spins form (100) layers 1.8 to 2.9 Å apart, two up and two down.", "This is the lowest state found from 12 collinear starts. The list's distances and energies, per Fe, are from rougher runs with fewer k-points, on the structure to which parallel spins first relaxed. With the two compared states relaxed and with the full k-points, this state lies 35 meV per Fe below parallel spins. The order that is lowest in the list ends 83 meV per Fe above this one. It seems to lack the change of structure that this one has. So that difference may be no coupling of the spins, and the pattern of the opposed spins is in doubt. The list leaves out further states, from +10.1 up.", "Parallel spins gain 154 meV per Fe by a distortion that changes the crystal's symmetry, to which an opposed order led, and the comparison allows for that.", "The list is from before parallel spins gained 154 meV per Fe, so its differences hold much of that gain, and aren't couplings of the spins."]}}